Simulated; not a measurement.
{"formula": "MoInSn", "space_group": "Fddd", "property": "plasma frequency and Fermi velocity", "method": {"name": "r²SCAN", "program": "The DFT code and BoltzTraP2 26.3.1", "known_error": "In our tests on 28 metals, its plasma frequencies missed the measured ones by 13% in the median and were mostly too high, most of all in the magnets Fe and FeSn, at 1.7 and 2.6 times the measured."}, "notes": ["BoltzTraP2 interpolated the bands from 387 irreducible k-points. The sums over the Fermi surface are at 300 K, without spin–orbit coupling. The plasma frequency is Drude's, unscreened. All electrons are taken to have one mean free path λ, which isn't calculated. Correlations that make electrons heavier are left out.", "The remaining notes are on the crystal's structure and ground state.", "r²SCAN puts grey tin, the reference for Sn, about 0.1 eV per atom too far below white tin, the metal (against the real difference in Mehl et al., arXiv:2010.07168). So a metal's formation energy can be about 0.1 eV too high for each Sn atom, as our fit to measured intermetallics also finds, with a wide scatter. That changes its energy above the hull only where elemental Sn is a competing phase."], "structure": {"origin_choice": 2, "cell": {"a": 5.648, "b": 9.684, "c": 18.657}, "sites": [["Mo", "16g", 0.125, 0.125, 0.2521], ["In", "16g", 0.125, 0.125, 0.5319], ["Sn", "16f", 0.125, 0.2896, 0.125]], "relaxed_in": "r²SCAN", "starting_structure": "a calculated one from the Alexandria database"}, "values": {"plasma_frequency_eV": 2.51, "rms_fermi_velocity_1e5_m_per_s": 3.19, "resistivity_times_mean_free_path_1e-16_ohm_m2": 26.3, "lowest_plasma_frequency_eV": 2.17, "highest_plasma_frequency_eV": 2.69, "resistivity_times_mean_free_path_along_best_axis_1e-16_ohm_m2": 22.8, "resistivity_times_mean_free_path_along_worst_axis_1e-16_ohm_m2": 35.9}, "ground_state": {"method": "r²SCAN", "program": "dft", "energy_above_hull_meV_per_atom": 103, "magnetic_order": "none"}, "notes_on_the_results": {"notes": ["The plasma frequency is 2.69 eV along a, 2.66 along b and 2.17 along c, with a root mean square of 2.51. On their own k-mesh, these sums have 0.51 states per eV and atom at the Fermi level.", "The resistivity times λ is 22.8 × 10⁻¹⁶ Ω m² along a, 23.7 along b and 35.9 along c, with a harmonic mean of 26.3."]}, "run_times": {"this_property": ["r²SCAN single point with band energies, 5 runs (12 atoms, 192 k-points): from 6 s (bands at 66 k-points) to 52 s (bands at 320 k-points) on 16 vCPUs, summing to 1.7 min.", "BoltzTraP2, band interpolation and Boltzmann transport, 3 runs (12 atoms, 6 bands): from 2 s (66 irreducible k-points) to 4 s (387 irreducible k-points) on 4 vCPUs (Intel Xeon), summing to 8 s.", "Together these used 28 vCPU-minutes."]}}